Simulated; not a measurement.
{"property": "capture of carriers at a defect's level", "host": "4H-SiC", "formula": "SiC", "space_group": "P6_3mc", "defect": "a vacancy of Si next to an interstitial O", "symbol": "v_Si–O_i", "level": "(0/-1)", "lies_on": "the hexagonal site of Si", "series": ["Capture at the levels of v_Si–O_i in 4H-SiC", "Capture at the (0/-1) level of v_Si in 4H-SiC, alone and with a neighbouring defect", "Capture at the (0/-1) level of O_i in 4H-SiC, alone and with a neighbouring defect"], "method": "Every value is calculated by DFT, and not measured, in our plane-wave PAW DFT code. Each is under its method's name: the screened hybrid HSE06; DD-r²SCAN, which is r²SCAN with a share of 1/ε∞ = 0.151 of unscreened exact exchange; the middle-range hybrid HISS; or plain r²SCAN, whose gap is too narrow. The cell has 160 sites, on r²SCAN's lattice, with a shifted 2×2×2 k-mesh and smooth cutoffs centred on 510 eV (HSE06 and HISS) and 540 eV (DD-r²SCAN and r²SCAN). Each charge's start came from a search of many sites, shapes and spins in r²SCAN and HSE06, on an earlier build. HSE06 relaxed those starts. To find two states that a downhill path joins, one charge's structure is then given the other charge and relaxed. Each method relaxed both states at those spins, and followed each along the line through the minima, with closed shells kept unpolarised. Lower electronic states were searched for at both minima's structures, and not at the other points. The points take a looser SCF tolerance than the default, which moved a test's energy by under 0.2 meV. Where the carrier leaves its orbital on the defect, the difference of the two curves is extended as a straight line. Levels have Kumagai and Oba's correction (Phys. Rev. B 89, 195205), and count from that method's own band edges. The ions beyond the cell are added, as a second vibration that a point charge displaces, to the relaxation energies, Huang–Rhys factors, light, barriers and cross-sections. Cross-sections follow Alkauskas, Yan and Van de Walle (Phys. Rev. B 90, 075202), on each method's anharmonic curves. All take HSE06's electron–phonon coupling with the bands within 26 meV of the edge, uncorrected for the cell's charge, and a point charge's Sommerfeld factor at HSE06's harmonic mean mass. That analysis is by our own code. There is no spin–orbit coupling, dispersion term, vibrational entropy or narrowing of the gap by vibrations.", "lab_check": {"result": "This kind missed most of the marks that were set before it was compared with measurements. Only its levels passed. The figures are HSE06's, mostly for Si, Ge and GaN, and no gate oxide or silicon nitride was checked.", "levels": "Passed in HSE06 and DD-r²SCAN, and missed in the other two. 55 of 57 were found, and missed by 0.13 eV on average (10% of the gap), and by up to 0.67. DD-r²SCAN's missed by 0.13, HISS's by 0.18 and r²SCAN's by 0.28. Differences within a host missed by 0.14 eV, which is 90% of their mean size, though those over 0.2 eV had the right sign in 93% of pairs. The only three in oxides (Ga₂O₃ and ZnO) were all about 0.4 eV too shallow (34 to 71% of their depth). HSE06's gaps of GaN and AlN are 8% too narrow, and the other hybrids' 5 to 16% too wide. Oxides' gaps may be further off.", "relaxation_energies": "Missed. 20 were too large by 0.17 eV on average (53% of the measured mean), as an offset and not a factor, and the other hybrids' were larger still. In GaN about 0.07 eV of that comes from how the measured ones are defined. Changes within a host were good to 28%, and those over 0.1 eV had the right sign in 96% of pairs. Ten phonon energies were 37% too low, largely as they leave out the ions beyond the cell.", "light": "Missed. All 16 energies were too low, by 0.45 eV on average (17%; DD-r²SCAN's missed by 12% and HISS's by 11%) and by up to 1.3 in ZnO, though changes over 0.2 eV within a host all had the right sign. Ten widths in GaN were within 11% on average, but their order was unreliable.", "cross_sections": "Missed badly. 30 of 44 got a value. The 16 that release under three times their relaxation energy were off by a median factor of 10, and by up to 10⁵. The other 14 were off by a median factor of about 6,000, and by up to 10¹⁰ or more, nearly all too low, as were all 7 at attractive centres.", "barriers": "Missed. The cross-sections' own had a value for only 11, which missed by 0.02 eV on average, or as much as their size. Of the 16 classical barriers on the curves, 8 were under 0.1 eV, and the rest were 0.12 to 2.3 eV. So a high barrier or a small cross-section here doesn't show that the real capture is slow."}, "known_error": "A random sample, of 69 levels of 25 defects, was repeated in HSE06 in a cell about twice as large, at one k-point. In gaps over 2 eV the levels moved by 0.3% of the gap on average, the relaxation energies by 1.5% of their mean and the barriers by 5% of theirs. In narrower gaps those were 1.3%, 7% and 27%, the last mostly in a few cases. Cross-sections typically moved under twofold, but at worst by over 10⁵ (in Ge). By the later, fuller set of those repeats, about one in nine distances between the minima, and one in seven Huang–Rhys factors, moved by 10% or more. Searching 26 crossings in all coordinates changed their barriers by about 20% of their mean, and lowered 5 by over 0.1 eV. In a small cell, VASP's HSE06 repeated 172 sums of the two relaxation energies to 0.3% of their mean in the wider gaps, and to 0.5% in the narrower. In one more it ended in another electronic state, and was 55% higher. A barrier that rests on an extended curve is rough. Searching 61 defects again, with three times the random moves, found a lower state at 7 of their 183 stable charges (4%).", "definitions": "Q is the mass-weighted distance along the straight line from the higher charge's minimum (x = 0) to the lower's (x = 1). A charge's relaxation energy is its energy at the other's structure above its own minimum. Its phonon energy is from the cell's curvature along Q about that minimum, and its Huang–Rhys factor counts the phonons in its relaxation. A barrier on the curves is the least classical energy at which the two states meet, with the carrier at its band's edge. Tunnelling or a crossing off the line can make a real activation energy far lower, and a repulsive centre's field adds to it. Marcus's is (released − λ)²/4λ, for the mean relaxation energy λ, where the two are within twofold. A capture is inverted if it releases more than the final charge's relaxation energy. Light's energies are vertical ones, between the level and that band's edge. They're given where they lie in the gap and both charges keep the carrier on the defect, and don't show that it glows. A width is at half height, for a Gaussian. It takes one vibration along the line for all those in the cell, and so is narrower than they would give wherever soft and stiff ones both take part. A cross-section is for direct capture by many phonons alone, into one final structure, and is the coefficient over √(3kT/m), with the density-of-states mass. It leaves out capture through excited or hydrogen-like states, other vibrations, Auger capture and light, so a real one can be far larger. The carrier is taken to be in its band, though many oxides trap holes by themselves. A host's atom between the sites, with an empty site beside it, has sometimes just swung aside by about 1 Å, with its bonds whole. A small v is a vacancy.", "notes_with_values_in_HSE06_unless_they_name_another_method": ["Some of these results are doubtful; see the notes after them."], "band_gap_eV": {"HSE06": 3.14, "DD-r²SCAN": 3.5, "HISS": 3.68, "r²SCAN": 2.61}, "level_above_valence_band_eV": {"HSE06": 2.02, "DD-r²SCAN": 2.22, "HISS": 2.44, "r²SCAN": 1.67}, "distance_between_the_minima_u½Å": {"HSE06": 1.59, "DD-r²SCAN": 1.6, "HISS": 1.62, "r²SCAN": 1.39}, "longest_move_of_an_atom_Å": {"HSE06": 0.33, "DD-r²SCAN": 0.33, "HISS": 0.33, "r²SCAN": 0.29}, "part_of_each_relaxation_energy_from_ions_beyond_the_cell_eV": 0.09, "states": [{"charge": 0, "net_spin_μB": 0, "structure_in_HSE06": "One O lies 0.48 Å from a 4-fold site of Si, with 2 C at 1.52 Å.", "relaxation_energy_eV": {"HSE06": 0.57, "DD-r²SCAN": 0.59, "HISS": 0.65, "r²SCAN": 0.47}, "phonon_energy_meV": {"HSE06": 43, "DD-r²SCAN": 44, "HISS": 45, "r²SCAN": 43}, "Huang_Rhys_factor": {"HSE06": 12.0, "DD-r²SCAN": 12.0, "HISS": 13.0, "r²SCAN": 9.6}}, {"charge": -1, "net_spin_μB": 1, "structure_in_HSE06": "One O lies 0.69 Å from a 4-fold site of Si, with 2 C at 1.51 Å.", "relaxation_energy_eV": {"HISS": 0.55}, "phonon_energy_meV": {"HSE06": 38, "DD-r²SCAN": 39, "HISS": 43, "r²SCAN": 33}, "Huang_Rhys_factor": {"HSE06": 8.3, "DD-r²SCAN": 8.8, "HISS": 12.0, "r²SCAN": 6.4}}], "electron_capture": {"reaction": "v_Si–O_i(0) + e⁻ → v_Si–O_i(-1)", "centre": "neutral", "energy_released_eV": {"HSE06": 1.12, "DD-r²SCAN": 1.28, "HISS": 1.24, "r²SCAN": 0.94}, "barrier_rests_on_an_extended_curve_in": "HSE06, DD-r²SCAN, HISS and r²SCAN", "barrier_on_the_curves_eV": {"HSE06": "0.3 to 0.5, by where the extension begins", "r²SCAN": "0.3 to 0.5, by whether the extension is straight or follows the carrier's eigenvalue, whose 0.4 is usually the nearer"}, "Marcus's_barrier_eV": {"HSE06": 0.22, "DD-r²SCAN": 0.31, "HISS": 0.17, "r²SCAN": 0.21}, "emitted_light_eV": {"HSE06": 0.74, "DD-r²SCAN": 0.87, "HISS": 0.69, "r²SCAN": 0.66}, "absorbed_light_that_frees_the_carrier_eV": {"HSE06": 1.69, "DD-r²SCAN": 1.87, "HISS": 1.89, "r²SCAN": 1.41}, "direct_multiphonon_cross_section_at_300_K_cm²": {"DD-r²SCAN": 5e-19, "HISS": 1.8e-17}, "its_range_among_the_hybrids_in_decades": 1.6, "in_HSE06": {"coupling_eV_per_u½Å": 0.02, "coupling_taken_at": "v_Si–O_i(-1)", "Sommerfeld_factor_at_300_K": 1.0}}, "hole_capture": {"reaction": "v_Si–O_i(-1) + h⁺ → v_Si–O_i(0)", "centre": "attractive", "energy_released_eV": {"HSE06": 2.02, "DD-r²SCAN": 2.22, "HISS": 2.44, "r²SCAN": 1.67}, "barrier_rests_on_an_extended_curve_in": "HSE06, DD-r²SCAN, HISS and r²SCAN", "barrier_on_the_curves_eV": {"DD-r²SCAN": "1.5 to 2.5, by where the extension begins"}, "Marcus's_barrier_eV": {"HSE06": 1.27, "DD-r²SCAN": 1.49, "HISS": 1.4, "r²SCAN": 1.12}, "emitted_light_eV": {"HSE06": 1.45, "DD-r²SCAN": 1.63, "HISS": 1.79, "r²SCAN": 1.2}, "its_width_at_0_K_eV": {"HSE06": 0.4, "DD-r²SCAN": 0.41, "HISS": 0.42, "r²SCAN": 0.39}, "absorbed_light_that_frees_the_carrier_eV": {"HSE06": 2.4, "DD-r²SCAN": 2.63, "HISS": 2.99, "r²SCAN": 1.94}, "doubts_on_the_cross_section": "In HSE06 the capture releases over three times its relaxation energy, where one vibration gives far too little, and other routes usually take over. An attractive centre often captures much faster through its hydrogen-like states.", "direct_multiphonon_cross_section_at_300_K_cm²": {"HSE06": 2.8e-22, "HISS": "under 1e-24", "r²SCAN": 2.2e-20}, "in_HSE06": {"coupling_eV_per_u½Å": 0.017, "coupling_taken_at": "v_Si–O_i(-1)", "Sommerfeld_factor_at_300_K": 13.0, "coefficient_at_300_K_cm³_per_s": 2.6e-15, "cross_section_cm²": {"150 K": 1.1e-22, "450 K": 1.1e-21}, "its_activation_energy_near_300_K_eV": 0.07}}, "agreement_between_methods": {"the_level_lies": {"in the gap's upper half": "HSE06, DD-r²SCAN, HISS and r²SCAN"}, "the_electron's_capture_is": {"inverted": "HSE06, DD-r²SCAN, HISS and r²SCAN"}, "the_hole's_capture_is": {"inverted": "HSE06, DD-r²SCAN, HISS and r²SCAN"}, "range_of_λ_among_the_hybrids_as_percent_of_its_mean": 25}, "atoms_in_HSE06": {"orbital_that_takes_the_carrier": "By Löwdin's projections at x = 0.5 and one k-point, which can make like atoms differ, it has 65% on C3 (mostly p) and 5% on O1 (mostly p), and 4% on the half of the atoms that is furthest from the defect.", "bonds_and_near_distances_that_change_most_Å_from_0_to_-1": ["C3–Si1 1.834 → 1.787", "C3–Si2 1.834 → 1.787", "Si3–C3 1.833 → 1.787", "Si1–C4 1.885 → 1.908", "C6–Si3 1.880 → 1.902", "C5–Si3 1.879 → 1.902"], "columns": "atom | place at x = 0, in Å from the defect's middle | move to x = 1, in Å | moments at x = 0 and 1, in μB | Bader charges likewise", "nearest_atoms": ["O1 | 0.00 0.00 0.00 | 0.00 -0.07 -0.32 | -0.01 0.06 | -0.92 -0.96", "C1 | 1.36 0.57 -0.38 | 0.01 0.01 -0.03 | 0.00 0.01 | -1.65 -1.65", "C2 | -1.36 0.56 -0.38 | -0.01 0.01 -0.03 | 0.00 0.01 | -1.65 -1.65", "C3 | 0.00 -0.39 2.44 | 0.00 0.00 -0.10 | -0.54 0.05 | -2.24 -2.72", "Si1 | 1.54 0.53 2.84 | -0.06 -0.04 -0.02 | -0.05 0.01 | 2.88 2.87", "Si2 | -1.55 0.52 2.84 | 0.06 -0.04 -0.02 | -0.05 0.01 | 2.88 2.87", "C4 | 1.53 2.29 2.19 | 0.00 0.00 0.01 | 0.00 0.00 | -2.86 -2.86", "Si3 | -0.01 -2.18 2.81 | 0.00 0.07 -0.01 | -0.05 0.00 | 2.88 2.87", "C5 | 1.54 -3.06 2.19 | 0.00 0.00 0.01 | 0.00 0.00 | -2.86 -2.87", "C6 | -1.54 -3.06 2.19 | 0.00 0.00 0.01 | 0.00 0.00 | -2.87 -2.87"]}, "curves_in_HSE06": {"columns": "x | Q in u½Å | the cell's energy in eV above its own minimum, of v_Si–O_i(0) | of v_Si–O_i(-1). Brackets mark a point that the curve leaves out, as one charge's electrons are changing their state there or before it, and a dash one that wasn't obtained.", "points": ["-1.99 | -3.16 | 2.544 | (3.028)", "-1.46 | -2.31 | 1.390 | (1.830)", "-0.98 | -1.56 | 0.616 | (1.042)", "-0.52 | -0.82 | 0.162 | (0.564)", "0.00 | 0.00 | 0.000 | (0.287)", "0.25 | 0.40 | 0.033 | 0.182", "0.50 | 0.79 | 0.128 | 0.090", "0.75 | 1.19 | 0.278 | 0.025", "1.00 | 1.59 | 0.480 | 0.000", "1.61 | 2.55 | (1.178) | 0.196", "2.03 | 3.22 | (1.834) | 0.636", "2.47 | 3.92 | – | 1.417", "2.93 | 4.64 | – | 2.596"]}, "host_crystal": {"primitive_cell_Å": ["3.0779 0.0000 0.0000", "-1.5390 2.6655 0.0000", "0.0000 0.0000 10.0772"], "supercell_matrix": [[0, 4, 0], [2, -1, -1], [-5, -2, 0]], "nearest_image_Å": 12.3, "means_over_directions_in_r²SCAN": {"optical_permittivity": 6.64, "static_permittivity": 10.0, "mean_longitudinal_optical_phonon_meV": 121}, "masses_of_one_band_and_valley_in_HSE06": {"electron": {"density_of_states": 0.35, "harmonic_mean": 0.34}, "hole": {"density_of_states": 1.6, "harmonic_mean": 0.68}}}, "notes_on_the_results": {"notes_with_values_in_HSE06_unless_they_name_another_method": ["The search for starts, in HSE06 or r²SCAN, met a state well under its own lowest v_Si–O_i(0), at this charge or another, in which the host had rearranged further or another defect had formed. That state wasn't taken as a start.", "In the search for starts v_Si–O_i(0) had another spin within 0.1 eV, so its spin is undecided.", "v_Si–O_i(0) has opposed moments, and may be a broken-symmetry stand-in for its true spin state.", "In HSE06, DD-r²SCAN, HISS and r²SCAN v_Si–O_i(-1) changes its electronic state on the way to the conduction band, probably as its remaining hole hops to the carrier's atom. Its curve is extended from before that change.", "In DD-r²SCAN the range of the hole's barrier includes an extension from a point at which two orbitals seem to mix, which tends to be too high."]}, "run_times": ["HSE06 relaxation and search for lower electronic states in our DFT code, 3 runs (160 atoms): 27 to 31 s each on one H100.", "HSE06 in our DFT code: both charges' relaxations, the points of both curves, and the searches for lower electronic states (160 atoms): 272 s on one H100.", "HSE06 relaxation of the perfect supercell, and band edges in the primitive cell, in our DFT code (160 atoms): 17 s on one H200.", "HSE06 electron–phonon couplings with the band edges in our DFT code (160 atoms): 183 s on one H100.", "DD-r²SCAN in our DFT code: both charges' relaxations, the points of both curves, and the searches for lower electronic states (160 atoms): 342 s on one H100.", "DD-r²SCAN relaxation of the perfect supercell, and band edges in the primitive cell, in our DFT code (160 atoms): 22 s on one H200.", "HISS in our DFT code: both charges' relaxations, the points of both curves, and the searches for lower electronic states (160 atoms): 356 s on one H100.", "HISS relaxation of the perfect supercell, and band edges in the primitive cell, in our DFT code (160 atoms): 24 s on one H200.", "r²SCAN in our DFT code: both charges' relaxations, the points of both curves, and the searches for lower electronic states (160 atoms): 1,524 s on 32 vCPUs (AMD EPYC 9755).", "r²SCAN relaxation of the perfect supercell, and band edges in the primitive cell, in our DFT code (160 atoms): 27 s on 32 vCPUs (AMD EPYC)."]}